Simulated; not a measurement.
{"formula": "CaReO4Cl", "space_group": "C2/m", "property": "orbital make-up of the electronic states", "method": {"name": "r²SCAN, with Löwdin's projections of the states", "program": "our DFT code", "known_error": "In our tests on 61 crystals, our DFT code and VASP agreed within 0.05 eV on a centre and 1 point on a share nine times in ten, but another choice of orbitals often changes a share by 10 to 60% of itself, and typically moves a centre by 0.1 eV, or by 0.3 for an early metal's d and 0.7 for a metal's p."}, "notes": ["Our DFT code projects the states on free atoms' orbitals, made orthogonal by Löwdin's method, and our own script averages over energy, so counts and shares are approximate.", "A shell's centre is the mean energy of the middle 80% of its filled states, over all its element's atoms, and its marks are the means around their 10% and 90% points. Its count includes its share of the bonds, so a formally empty shell has one too.", "What a shell has below the lowest energy that is counted, as in the 2s bands of N, O and F, is left out, so its count can be short.", "Energies are from the valence-band top, and states are counted down to −12 eV. A shell may have gaps between its marks, so its centre is a mean and needn't be a level. Weight in a distant band can pull a mark far out, and the centre too.", "The shares of the highest filled and the lowest empty state are means over any states that are degenerate with them. Those within 0.3 eV can differ, since a flatter band nearby can outweigh that state.", "The rest of the states lies in shells that aren't named, such as most elements' outer s, or in no orbital, as between the atoms. Most metals' empty p shells aren't projected on, so their neighbours' counts and shares take in part of that weight.", "The empty d shell of Ca is projected on for the shares, and not for the counts.", "The d shell of Ca is wide enough to take in part of the neighbours' states, so its weight in the filled states can be too high.", "These states are calculated without spin–orbit coupling, which would split Re 5d.", "The remaining notes are on the crystal's structure and ground state.", "The gap in r²SCAN is typically 20 to 30% too narrow, by our tests."], "structure": {"cell": {"a": 10.475, "b": 7.403, "c": 8.331, "beta": 115.51}, "sites": [["Ca", "4i", 0.1986, 0, 0.1752], ["Re", "4i", 0.388, 0, 0.7177], ["O", "4i", 0.3252, 0, 0.489], ["O", "4i", 0.4291, 0, 0.185], ["O", "8j", 0.1717, 0.3108, 0.2152], ["Cl", "4i", 0.0585, 0, 0.8206]], "relaxed_in": "r²SCAN", "starting_structure": "a calculated one from the Alexandria database"}, "values": {"filled_shells": {"Re 5d": {"electrons_per_atom": 3.8, "centre_eV": -5.35, "lower_mark_eV": -5.7, "upper_mark_eV": -5.0}, "O 2p": {"electrons_per_atom": 4.8, "centre_eV": -3.2, "lower_mark_eV": -5.5, "upper_mark_eV": -1.7}, "Cl 3p": {"electrons_per_atom": 5.8, "centre_eV": -0.53, "lower_mark_eV": -1.2, "upper_mark_eV": -0.1}}, "shares_within_0.3_eV_of_the_valence_band_top_percent": {"Cl 3p": 90, "O 2p": 6, "Ca 3d": 3, "the rest": 1}, "shares_within_0.3_eV_of_the_conduction_band_bottom_percent": {"Re 5d": 48, "O 2p": 42, "Ca 3d": 5, "the rest": 4}, "shares_of_the_highest_filled_state_percent": {"Cl 3p": 86, "O 2p": 12, "Ca 3d": 2}, "shares_of_the_lowest_empty_state_percent": {"Re 5d": 48, "O 2p": 39, "Ca 3d": 9, "Cl 3p": 2, "the rest": 3}}, "ground_state": {"method": "r²SCAN", "program": "our DFT code", "energy_above_hull_meV_per_atom": 11, "magnetic_order": "none"}, "run_times": {"this_property": ["Our DFT code, r²SCAN single point with density of states, 2 runs (14 atoms, 100 k-points, 800-point k-mesh for the density of states): 28 to 52 s each on 16 vCPUs (Intel Xeon).", "Of these, the runs added for the analysis of the shells (methods run: r²SCAN) used 7.5 vCPU-minutes.", "Of these, the runs added for the analysis of the band edges (methods run: r²SCAN) used 14 vCPU-minutes.", "A calculation may also rest on runs that weren't added for it."]}}